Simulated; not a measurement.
{"formula": "Zr3Zn2Al3", "space_group": "Cmcm", "property": "electric field gradients and quadrupole couplings", "method": {"name": "r²SCAN", "program": "dft", "known_error": "In our tests on 74 crystals, 83 quadrupole couplings of various elements lay typically 10% from the measured ones, and within 25% four times in five, though small ones can be far off."}, "notes": ["The gradients are for atoms at rest. Vzz is the tensor's principal value of largest size. A coupling is the size of eQVzz/h, for the isotope's tabulated quadrupole moment Q (Stone, IAEA, INDC(NDS)-0833, 2021). A site's number counts its element's sites in the structure's order."], "caution": "Some of these results are doubtful; see the notes after them.", "structure": {"cell": {"a": 4.08, "b": 10.162, "c": 13.956}, "sites": [["Zr", "4c", 0, 0.1458, 0.25], ["Zr", "8f", 0, 0.4262, 0.1143], ["Zn", "8f", 0, 0.2856, 0.6076], ["Al", "4c", 0, 0.8654, 0.25], ["Al", "8f", 0, 0.1182, 0.0389]], "relaxed_in": "r²SCAN", "starting_structure": "a calculated one from the Alexandria database"}, "values": {"sites": {"Zr1": {"Vzz_1e21_V_per_m2": 5.81, "asymmetry": 0.55, "isotope": "91Zr", "quadrupole_coupling_size_MHz": 24.7, "highest_NQR_line_MHz": 7.05}, "Zr2": {"Vzz_1e21_V_per_m2": -5.28, "asymmetry": 0.09, "isotope": "91Zr", "quadrupole_coupling_size_MHz": 22.5, "highest_NQR_line_MHz": 6.73}, "Zn": {"Vzz_1e21_V_per_m2": 3.22, "asymmetry": 0.43, "isotope": "67Zn", "quadrupole_coupling_size_MHz": 9.49, "highest_NQR_line_MHz": 2.75}, "Al1": {"Vzz_1e21_V_per_m2": 1.49, "asymmetry": 0.54, "Vzz_axis": "along c", "isotope": "27Al", "quadrupole_coupling_size_MHz": 5.27, "highest_NQR_line_MHz": 1.51}, "Al2": {"Vzz_1e21_V_per_m2": 1.78, "asymmetry": 0.41, "Vzz_axis": "at 73° to its shortest bond (to Zn)", "isotope": "27Al", "quadrupole_coupling_size_MHz": 6.31, "highest_NQR_line_MHz": 1.83}}}, "ground_state": {"method": "r²SCAN", "program": "dft", "energy_above_hull_meV_per_atom": 39, "magnetic_order": "none"}, "notes_on_the_results": {"notes": ["By Löwdin's projections, Al1's p orbital along the axis of Vzz holds 0.86 electrons, and the two across it 0.95 each on average; Al2's p orbital along the axis of Vzz holds 0.86 electrons, and the two across it 0.98 each on average. These counts move charge from anions to cations, so they compare only between sites with like neighbours, and to about 0.03 electron. In our tests an imbalance of under 0.2 electron followed the gradient poorly.", "At Zr1, Zr2 and Zn, a coarser mesh of k-points may change the gradient by up to a quarter, or by 0.04 × 10²¹ V/m² where it is small."]}, "run_times": {"this_property": ["r²SCAN single point with electric field gradients, 2 runs (16 atoms): 12 s (300 k-points) and 23 s (768 k-points) on 16 vCPUs (AMD EPYC).", "r²SCAN single point (16 atoms, 300 k-points): 16 s on 16 vCPUs (AMD EPYC).", "Together these used 14 vCPU-minutes."]}}